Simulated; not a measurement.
{"formula": "YMg3Ni2", "space_group": "C2/m", "property": "Bader charges", "method": {"name": "r²SCAN, with Bader's analysis of the density", "program": "our DFT code", "known_error": "In our tests on over 100 crystals, our DFT code's and VASP's mean charges of an element differed by 0.01 e in the median, and by about 0.3 e at most, in perchlorates, where our DFT code's match a calculation with all the electrons."}, "notes": ["Sites are numbered by element in the order of the structure's list, and are given only where an element's atoms differ by 0.05 e or more.", "A Bader charge is not an oxidation state: in a salt it's usually smaller, and in an alloy it also counts how the atoms share the space.", "Our own script averages the atoms' charges, and gives any maximum of the density on a bond between two like atoms of a non-metal or metalloid to those atoms.", "Electrons between the atoms, as in an electride, count as an atom's unless the density has a maximum there."], "values": {"mean_charges_e": {"Y": 1.39, "Mg": 0.91, "Ni": -2.06}, "charges_of_unlike_sites_e": {"Mg1": 1.33, "Mg2": 0.79, "Mg3": 0.61}, "mean_basin_volumes_Å3": {"Y": 18.9, "Mg": 14.5, "Ni": 29.0}}, "structure": {"cell": {"a": 14.724, "b": 3.766, "c": 10.355, "beta": 123.12}, "sites": [["Y", "4i", 0.15, 0, 0.2281], ["Mg", "4i", 0.1501, 0, 0.7383], ["Mg", "4i", 0.4157, 0, 0.5498], ["Mg", "4i", 0.4189, 0, 0.08], ["Ni", "4i", 0.2293, 0, 0.043], ["Ni", "4i", 0.2332, 0, 0.5516]], "relaxed_in": "r²SCAN", "starting_structure": "a calculated one from the Alexandria database"}, "ground_state": {"method": "r²SCAN", "program": "our DFT code", "energy_above_hull_meV_per_atom": 76, "magnetic_order": "none"}, "run_times": {"this_property": ["Our DFT code, r²SCAN single point with Bader charges (12 atoms, 400 k-points): 18 s on 16 vCPUs (AMD EPYC)."]}}